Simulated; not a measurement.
{"formula": "ZnSn2O5", "space_group": "Cmcm", "property": "point defect", "of": {"defect": "O vacancy", "site": ["O", "8f", 0, 0.0513, 0.1135]}, "method": {"name": "DD-RSH-CAM supercell at one k-point, with the atoms held where r²SCAN left them after a search in PBEsol, and corrected for its size", "program": "VASP 6.6.1, with our DFT code for the band gap and the permittivities, and pydefect 0.10.1 for the correction", "known_error": "Seven anion vacancies' levels were 0.2 eV from measured ones on average."}, "notes": ["VASP then ran DD-RSH-CAM on four of the defect's structures and on the perfect cell, with the atoms held. Those are the states that were stable in r²SCAN or might become so, and the hybrid hasn't tested any other charge. The valence-band top is the perfect cell's highest level, moved by r²SCAN's step from its k-point to the true top, and the gap of 4.3 eV is DD-RSH-CAM's by our DFT code. These values leave out spin–orbit coupling, which hardly changes the ground state's gap. DD-RSH-CAM's share of exact exchange falls from 100% at short range to 26% at long range, which is the inverse of the crystal's electronic permittivity, and is half way between at 0.3 Å.", "The remaining notes are on the crystal's structure and ground state.", "The gap of an oxide of Zn, Cd, In or tetravalent Sn in r²SCAN is often half the real one."], "caution": "Some of these results are doubtful; see the notes after them.", "structure": {"cell": {"a": 3.937, "b": 10.326, "c": 10.28}, "sites": [["Zn", "4c", 0, 0.1823, 0.25], ["Sn", "8f", 0, 0.1368, 0.567], ["O", "4c", 0, 0.7752, 0.25], ["O", "8f", 0, 0.0513, 0.1135], ["O", "8f", 0, 0.3076, 0.06]], "relaxed_in": "r²SCAN", "starting_structure": "a calculated one from the Alexandria database"}, "values": {"host_band_gap_eV": 4.29, "stable_charges": [2, 1, 0], "further_charges_may_be_stable": true, "transition_levels": [{"charges": "+2/+1", "above_valence_band_eV": 3.42, "below_conduction_band_eV": 0.87}, {"charges": "+1/0", "above_valence_band_eV": 3.45, "below_conduction_band_eV": 0.84}]}, "ground_state": {"method": "r²SCAN", "program": "our DFT code", "energy_above_hull_meV_per_atom": 85, "magnetic_order": "none"}, "notes_on_the_results": {"notes": ["Charges from +2 to 0 were calculated, in a supercell of 80 atoms whose images lie 10.3 Å apart. There, at one mean-value k-point, away from Γ, VASP relaxed eight defect structures with PBEsol, and then, with r²SCAN, the best at each charge that the defect held. A relaxation stops, often at its first step in the second functional, once it is predicted to gain under 4 meV more in the first or 8 meV in the second, and that gain is counted. One that runs out of steps may have up to 50 meV left. The size correction (after Kumagai and Oba) uses a static permittivity of 9.2 to 15.7 by axis. Of three sites it is on the one that is lowest at a charge of +2, by 0.38 and 0.43 eV in PBEsol. Its other charges were started only there, and on another site its levels may differ.", "As the Fermi level rises through the gap, the defect's charge goes from +2 to +1, then 0. (+2/+1) lies 3.42 eV above the valence-band top and 0.87 eV below the conduction-band bottom. (+1/0) lies 3.45 eV above the valence-band top and 0.84 eV below the conduction-band bottom. No negative state was found to be stable in the gap.", "Counting from the valence-band top, the study from r²SCAN's energies, in HSE06's gap of 2.7 eV, has (+2/+1) at 1.68 eV; (+1/0) unsettled at 2.43 eV. That puts (+2/+1) 1.06 eV below HSE06's conduction-band bottom. That study's energy at a charge of +1 isn't plain r²SCAN's, whose self-interaction tends to spread a carrier. The trapped electron's energy is taken from its orbital, as calculated in the same structure without that carrier. Not all of that study's levels are settled.", "At a charge of +2, its nearest Zn (at first 1.95 Å away) moves about 0.25 Å outwards, and its 2 nearest Sn (at first 2.00 to 2.05 Å away) move about 0.25 Å outwards. At a charge of +1, with one unpaired electron and 60% of the atoms' spin on one Sn and one O, its nearest Zn (at first 1.95 Å away) moves about 0.15 Å outwards, and its 2 nearest Sn (at first 2.00 to 2.05 Å away) move by up to 0.2 Å outwards. At a charge of 0, its nearest Zn (at first 1.95 Å away) moves about 0.05 Å outwards, and its 2 nearest Sn (at first 2.00 to 2.05 Å away) move by up to 0.1 Å outwards and 0.3 Å inwards.", "At a charge of 0, DD-RSH-CAM leaves a force of 0.7 eV/Å, net of any in the perfect cell, on an atom, so that state might gain up to some tenths of an eV by relaxing. With self-interaction taken out, the study in r²SCAN traps an electron 1.06 eV from the conduction-band bottom, at a charge of +1. Methods can differ by half an eV or more on such a carrier, even on one structure.", "No run was made at a negative charge, since the search stops where PBEsol shows no level of the defect's own for more electrons, so such a state isn't ruled out.", "The charge +1 is stable by only 0.02 eV, which is within this method's error, so it may not be stable at all. In our tests on nine oxides of Zn, Cd or main-group metals, DD-RSH-CAM's gap was always wider than the measured one, by 0.7 eV on average. So this gap may be too wide, and levels may lie nearer one edge or both than is given."]}, "run_times": {"this_property": ["Our DFT code, r²SCAN DFPT permittivity and Born charges with their ground state (16 atoms, 80 k-points, further k-points of its own for the field's response): 52 s on 16 vCPUs (AMD EPYC).", "Our DFT code, RPA@r²SCAN dielectric matrix at one q-point with its ground state (16 atoms, 3 k-points, 872 empty bands, 150 eV screening cutoff): 14 s on 16 vCPUs (AMD EPYC).", "Our DFT code, DD-RSH-CAM single point (16 atoms, 81 k-points): 69 s on 16 vCPUs (Intel Xeon).", "Our DFT code, DD-RSH-CAM's screened stand-in single point with band energies (16 atoms, 81 k-points, bands at 3 k-points): 78 s on 16 vCPUs (AMD EPYC).", "Our DFT code, r²SCAN single point (16 atoms, 48 k-points): 11 s on 4 vCPUs (Intel Xeon Platinum 8259CL).", "Our DFT code, HSE06 single point with band energies (16 atoms, 81 k-points, bands at 3 k-points): 83 s on 16 vCPUs (Intel Xeon).", "Our DFT code, r²SCAN single point with band energies (16 atoms, 96 k-points, bands at 4 k-points): 12 s on 4 vCPUs (Intel Xeon 6975P-C).", "Our DFT code, r²SCAN DFPT Γ-point phonons, permittivity and Born charges with their ground state (16 atoms, 80 k-points, further k-points of its own for the field's response): 6.0 min on 4 vCPUs (Intel Xeon Platinum 8488C).", "pydefect, finite-size charge corrections, 15 runs: 2 to 4 s each on 4 vCPUs, summing to 40 s.", "Its runs, timed or not, include those on the perfect crystal, and the semilocal search for the defect's structures."]}}